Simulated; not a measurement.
{"formula": "Fr3Bi2Cl9", "space_group": "P-3m1", "property": "effective masses", "method": {"name": "r²SCAN+rVV10 without spin–orbit coupling or phonons, as the bare bands' conductivity masses, averaged over each edge's carriers at 300 K", "program": "The DFT code and BoltzTraP2 26.3.1", "known_error": "Without spin–orbit coupling, masses in compounds of Tl, Pb, Bi, Po or At can be far off, and in our tests on two lead chalcogenides were about four times the measured ones or more."}, "notes": ["A carrier's mass is the harmonic mean over directions.", "The distance to the next band is the least at one k-point, among the states within 0.1 eV of the edge.", "Spin–orbit coupling on its heavy atoms can change the masses markedly.", "The remaining notes are on the crystal's structure and ground state.", "Nearly all the compounds of Fr from which the hull is built are copies of like elements' compounds, so a missing competing phase is likelier than usual.", "Without spin–orbit coupling, the gap in r²SCAN+rVV10 of a compound of Pb, Bi or Po can be far wider than the real one, as it is in PbTe and Bi₂Te₃.", "With spin–orbit coupling a gap in r²SCAN+rVV10 is usually too narrow, so it needn't be nearer the real one than the gap without."], "caution": "Some of these results are doubtful; see the notes after them.", "values": {"electron_mass_mₑ": 0.67, "electron_masses_by_direction_mₑ": {"in the ab plane": 0.55, "along c": 1.1}, "electron_density_of_states_mass_mₑ": 0.75, "effective_density_of_conduction_states_at_300_K_per_cm3": 1.6e+19, "conduction_bottom_at": "Γ", "distance_to_the_next_conduction_band_eV": 0.09, "hole_mass_mₑ": 1.4, "hole_masses_by_direction_mₑ": {"in the ab plane": 2.9, "along c": 0.7}, "hole_density_of_states_mass_mₑ": 2.5, "effective_density_of_valence_states_at_300_K_per_cm3": 9.7e+19, "valence_top_at": "Γ", "distance_to_the_next_valence_band_eV": 0.96}, "structure": {"cell": {"a": 7.61, "c": 9.426}, "sites": [["Fr", "1a", 0, 0, 0], ["Fr", "2d", "1/3", "2/3", 0.3376], ["Bi", "2d", "1/3", "2/3", 0.8102], ["Cl", "3e", 0.5, 0, 0], ["Cl", "6i", 0.1677, 0.8323, 0.663]], "relaxed_in": "r²SCAN+rVV10", "starting_structure": "a guess, made by putting other elements into another crystal's structure, with its cell estimated from like compounds, by learned potentials and a fit to DFT's volumes"}, "ground_state": {"method": "r²SCAN+rVV10", "program": "dft", "energy_above_hull_meV_per_atom": 0, "magnetic_order": "none"}, "notes_on_the_results": {"notes": ["With spin–orbit coupling the conduction bottom is at A, so the electrons' masses may differ from these."]}, "run_times": {"this_property": ["r²SCAN+rVV10 single point with band energies, 5 runs (14 atoms, 18 k-points): from 12 s (bands at 24 k-points) to 57 s (bands at 250 k-points) on 16 vCPUs, summing to 3.3 min.", "BoltzTraP2, band interpolation and Boltzmann transport (14 atoms, 5 bands, 379 irreducible k-points): 3 s on 4 vCPUs (AMD EPYC).", "Together these used 52 vCPU-minutes."]}}